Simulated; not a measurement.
{"material": "amorphous SiO₂/largely crystalline HfO₂ with an oxide layer of 50% Ag and 50% V", "family": "dipole layers between amorphous silica and largely crystalline hafnia", "design": {"dopant": "Ag", "codopant": "V", "share": 50}, "added_cations_1e14_per_cm2": {"Ag": 3.63, "V": 3.63}, "method": "Learned potentials made this structure. NEP89 quenched the two films, and PET-MAD relaxed them, and then, with every mass set to 25 u, melted the middle of the stack at 5000 K, held it at 3200 K for 4.5 ps, cooled it to 1400 K in 9 ps and then to 100 K, and relaxed it. r²SCAN at 500 eV (PAW, Γ point, dipole correction) then relaxed it for up to 12 steps, towards 0.12 eV/Å. Atoms tagged 0 stayed where the potentials put them, and those tagged 2 moved as one body. The undoped stacks' and crystalline oxides' values were calculated beforehand in the DFT code, with the same PAW files. A threshold shift is the vacuum step of a blank, which is the same stack with a layer of HfO₂, less this stack's.", "check_against_measurements": "This method missed its check: for six elements, differences between mean shifts were 0.32 V off, where 0.25 was allowed and predicting no change gives 0.44. That supports a large change's direction, and not its size. The other quantities are unchecked. No measured shift was compared for Ag. No measured shift was compared for V.", "limits": "There is no silicon channel, gate metal or fixed charge, and the layer was put at the interface by hand. The potentials have no explicit long-range electrostatics. PET-MAD's energies favour large dipoles more than r²SCAN's do, so it probably exaggerates differences between layers. The slab's free faces can set its gap. The melt's height is fixed by an assumed volume for each oxide, which the added thickness mostly repeats.", "note": "This is one small glass. Its step scatters from glass to glass by 0.6 to 1.2 V, depending on the layer, so only the mean of many is a prediction. A state's shares are as the DFT code divides it among the atoms, and another division would give other shares.", "zero_of_the_shifts": "The blank only adds HfO₂ to HfO₂, which should shift nothing, yet its vacuum step lies 0.26 ± 0.05 V from that of the stack with no layer, for an unknown cause. So the zero of these shifts is unsure by about that much, and those from the blank were mostly more negative than the measured ones.", "threshold_shift_of_all_cells_V": {"mean": -0.588, "standard_error": 0.077, "cells": 123, "mean_from_the_stack_with_no_layer": -0.32}, "r2SCAN": {"vacuum_step_hafnia_less_silica_eV": -0.35, "slab_gap_eV": 1.546, "highest_filled_state_shares": {"O": 0.39, "Si": 0.0, "Hf": 0.02, "Ag": 0.56, "V": 0.03}, "lowest_empty_state_shares": {"O": 0.27, "Si": 0.02, "Hf": 0.01, "Ag": 0.0, "V": 0.7}, "threshold_shift_V": -1.064, "largest_force_left_eV_per_angstrom": 0.088, "dopants": {"Ag": {"effective_coordination_number": 3.64, "oxygen_bond_angstrom": 2.368, "share_of_its_oxygens_on_Si": 0.23, "share_of_its_oxygens_on_Hf": 0.46}, "V": {"effective_coordination_number": 3.66, "oxygen_bond_angstrom": 1.698, "share_of_its_oxygens_on_Si": 0.27, "share_of_its_oxygens_on_Hf": 0.47}}, "Si_O_Si_bridges": 45, "oxygens_on_one_Si": 6, "O_O_bonds": 0}, "structure_from_the_learned_potentials": {"cell_angstrom": [10.5, 10.5, 29.0], "elements": "O O O O O Si Si O Si Si Si O Si Si O O O Si O Si Si O O Si Si Si O O O O O Si O O O O O O O O Si O O O Si O O O O O O O O Si O O O Si Si O Si Si Si O Si O Si O O O O O Hf O O O Hf O Hf O O O O O O O Hf O O O Hf Hf O O O O Hf O O O O O O Hf Hf O Hf O Hf O O Hf O O Hf Hf O O Hf O Hf O Hf O Hf O Hf O O Hf O Hf O O Hf O O O O O O O Hf Hf Ag Ag O Ag O O V O O O V O O O Ag O O O V V", "tags": "10101100000011110010110100110001001100111010000101011100101101001011011021122222121211221221222121211111111222211122211221121112221212122121121111111111111111111111", "positions_angstrom": [[9.382, 7.271, 9.93], [6.463, 9.793, 5.084], [3.643, 5.011, 14.9], [7.145, 3.904, 5.465], [3.494, 5.149, 12.186], [9.273, 0.773, 8.811], [5.062, 9.721, 5.922], [4.737, 3.018, 6.008], [2.286, 0.317, 6.002], [1.471, 7.931, 7.271], [6.609, 5.971, 8.357], [3.157, 4.156, 7.738], [3.278, 6.288, 11.089], [8.616, 5.987, 10.524], [1.157, 8.154, 8.879], [2.461, 7.453, 11.81], [5.326, 6.929, 7.983], [5.747, 4.28, 6.2], [7.684, 3.698, 15.117], [3.699, 2.698, 7.198], [10.434, 8.508, 9.898], [4.986, 2.754, 10.918], [3.79, 0.089, 5.366], [3.261, 4.256, 13.523], [8.681, 3.822, 6.033], [6.807, 9.943, 8.351], [9.728, 9.897, 9.493], [2.379, 10.032, 12.509], [4.597, 8.189, 5.812], [6.177, 4.528, 7.751], [0.676, 4.201, 8.377], [3.887, 2.121, 9.907], [8.748, 3.639, 7.653], [8.982, 10.395, 5.145], [9.324, 4.593, 10.135], [4.675, 6.916, 10.541], [1.889, 9.407, 6.713], [8.011, 6.479, 7.636], [9.771, 2.128, 9.551], [7.626, 0.756, 8.834], [2.168, 4.307, 9.005], [4.516, 2.015, 8.417], [4.633, 0.947, 12.816], [9.978, 0.842, 7.361], [9.97, 1.032, 5.745], [5.452, 10.163, 7.461], [8.366, 7.775, 5.322], [2.528, 3.02, 9.936], [2.732, 6.909, 7.018], [0.332, 8.761, 11.436], [0.962, 0.732, 5.138], [8.749, 6.023, 16.25], [3.491, 0.653, 10.431], [1.566, 8.619, 12.449], [9.45, 2.54, 5.386], [2.49, 1.681, 6.875], [4.705, 9.204, 11.627], [7.912, 9.303, 5.663], [3.774, 10.462, 11.861], [6.387, 8.966, 9.597], [9.066, 6.73, 6.377], [5.63, 8.202, 10.815], [4.341, 6.862, 6.673], [4.889, 5.607, 5.768], [5.371, 2.343, 12.429], [9.337, 5.275, 5.695], [9.755, 3.623, 8.916], [1.127, 8.326, 13.957], [0.046, 7.358, 6.707], [2.441, 5.659, 9.84], [7.087, 5.935, 9.914], [7.828, 9.237, 7.297], [9.581, 9.41, 22.376], [6.368, 4.438, 19.066], [9.613, 0.546, 18.144], [0.194, 0.66, 22.096], [6.913, 7.66, 23.467], [5.761, 2.41, 23.906], [4.322, 2.408, 22.387], [2.953, 9.402, 23.849], [9.464, 9.475, 20.332], [0.509, 5.91, 23.912], [1.667, 5.759, 19.673], [5.762, 5.913, 23.906], [5.434, 2.829, 16.441], [3.406, 9.555, 15.308], [6.914, 4.161, 23.472], [2.952, 5.905, 23.86], [4.055, 9.446, 20.308], [0.195, 4.158, 22.1], [9.579, 2.41, 22.379], [2.266, 7.64, 19.742], [2.916, 0.658, 21.901], [5.442, 4.158, 22.09], [2.953, 2.4, 23.865], [1.519, 8.11, 16.743], [9.58, 5.91, 22.375], [1.838, 2.372, 19.289], [0.51, 2.407, 23.916], [10.477, 4.007, 15.6], [9.372, 2.435, 20.314], [8.836, 8.389, 17.632], [6.73, 7.234, 18.692], [5.323, 2.648, 18.429], [0.19, 9.376, 17.853], [4.18, 5.796, 20.327], [7.308, 7.577, 16.597], [5.443, 7.656, 22.081], [4.324, 5.906, 22.386], [2.919, 7.646, 21.9], [8.2, 2.414, 23.844], [8.64, 7.762, 19.627], [8.992, 3.827, 17.865], [0.869, 10.454, 16.027], [1.662, 7.655, 23.486], [1.66, 4.155, 23.492], [8.169, 4.16, 21.887], [9.539, 2.056, 13.685], [5.51, 4.45, 15.324], [8.169, 0.664, 21.887], [6.91, 0.661, 23.47], [7.02, 9.65, 19.548], [2.964, 0.739, 19.777], [8.201, 9.411, 23.837], [2.71, 4.135, 19.813], [9.017, 5.837, 20.157], [8.409, 0.664, 19.709], [2.917, 4.148, 21.908], [0.511, 9.408, 23.913], [4.326, 9.406, 22.378], [5.898, 5.973, 16.541], [1.662, 0.656, 23.488], [4.489, 0.669, 18.349], [0.197, 7.661, 22.092], [8.216, 3.996, 19.723], [5.762, 9.41, 23.9], [8.201, 5.914, 23.839], [1.779, 9.786, 19.083], [8.172, 7.658, 21.884], [4.216, 2.485, 20.253], [7.069, 2.063, 19.147], [5.44, 0.66, 22.085], [5.327, 9.262, 18.641], [5.087, 5.952, 18.554], [1.186, 1.774, 14.79], [5.252, 0.381, 15.498], [6.018, 9.046, 16.758], [0.438, 2.313, 17.529], [4.73, 3.364, 13.523], [1.958, 3.371, 13.438], [9.013, 4.38, 16.232], [0.278, 7.772, 19.145], [3.917, 4.268, 18.182], [6.779, 7.82, 11.907], [7.954, 2.159, 14.098], [7.443, 0.855, 14.914], [6.958, 2.356, 12.604], [3.897, 7.653, 18.442], [10.387, 4.223, 12.991], [8.684, 5.968, 12.177], [6.299, 5.648, 13.651], [7.716, 7.722, 14.51], [7.376, 6.792, 13.165], [1.836, 9.119, 15.436]]}, "structure_after_r2SCAN": {"cell_angstrom": [10.5, 10.5, 29.0], "elements": "O O O O O Si Si O Si Si Si O Si Si O O O Si O Si Si O O Si Si Si O O O O O Si O O O O O O O O Si O O O Si O O O O O O O O Si O O O Si Si O Si Si Si O Si O Si O O O O O Hf O O O Hf O Hf O O O O O O O Hf O O O Hf Hf O O O O Hf O O O O O O Hf Hf O Hf O Hf O O Hf O O Hf Hf O O Hf O Hf O Hf O Hf O Hf O O Hf O Hf O O Hf O O O O O O O Hf Hf Ag Ag O Ag O O V O O O V O O O Ag O O O V V", "tags": "10101100000011110010110100110001001100111010000101011100101101001011011021122222121211221221222121211111111222211122211221121112221212122121121111111111111111111111", "positions_angstrom": [[9.387, 7.292, 9.904], [6.463, 9.793, 5.084], [3.749, 5.106, 14.895], [7.145, 3.904, 5.465], [3.543, 5.188, 12.18], [9.272, 0.786, 8.816], [5.062, 9.721, 5.922], [4.737, 3.018, 6.008], [2.286, 0.317, 6.002], [1.471, 7.931, 7.271], [6.609, 5.971, 8.357], [3.157, 4.156, 7.738], [3.288, 6.322, 11.09], [8.622, 6.02, 10.529], [1.161, 8.174, 8.874], [2.455, 7.479, 11.801], [5.326, 6.929, 7.983], [5.747, 4.28, 6.2], [7.782, 3.776, 15.102], [3.699, 2.698, 7.198], [10.439, 8.526, 9.901], [5.029, 2.774, 10.914], [3.79, 0.089, 5.366], [3.37, 4.318, 13.541], [8.681, 3.822, 6.033], [6.807, 9.943, 8.351], [9.734, 9.914, 9.488], [2.384, 10.065, 12.494], [4.597, 8.189, 5.812], [6.177, 4.528, 7.751], [0.676, 4.201, 8.377], [3.914, 2.143, 9.919], [8.748, 3.639, 7.653], [8.982, 10.395, 5.145], [9.319, 4.622, 10.122], [4.672, 6.974, 10.534], [1.889, 9.407, 6.713], [8.011, 6.479, 7.636], [9.769, 2.143, 9.552], [7.626, 0.764, 8.815], [2.172, 4.317, 9.011], [4.516, 2.015, 8.417], [4.627, 1.02, 12.83], [9.978, 0.842, 7.361], [9.97, 1.032, 5.745], [5.452, 10.163, 7.461], [8.366, 7.775, 5.322], [2.553, 3.04, 9.942], [2.732, 6.909, 7.018], [0.336, 8.78, 11.438], [0.962, 0.732, 5.138], [8.852, 6.19, 16.05], [3.526, 0.677, 10.44], [1.574, 8.652, 12.453], [9.45, 2.54, 5.386], [2.49, 1.681, 6.875], [4.732, 9.249, 11.67], [7.912, 9.303, 5.663], [3.791, 10.506, 11.885], [6.378, 8.987, 9.594], [9.066, 6.73, 6.377], [5.634, 8.246, 10.836], [4.341, 6.862, 6.673], [4.889, 5.607, 5.768], [5.423, 2.385, 12.435], [9.337, 5.275, 5.695], [9.749, 3.638, 8.922], [1.156, 8.362, 13.97], [0.046, 7.358, 6.707], [2.455, 5.673, 9.838], [7.09, 5.953, 9.912], [7.828, 9.237, 7.297], [9.678, 9.582, 22.391], [6.471, 4.589, 19.139], [9.72, 0.701, 18.136], [0.291, 0.832, 22.112], [7.009, 7.831, 23.482], [5.858, 2.581, 23.921], [4.418, 2.58, 22.402], [3.05, 9.573, 23.864], [9.578, 9.647, 20.338], [0.606, 6.082, 23.927], [1.817, 5.928, 19.637], [5.858, 6.085, 23.921], [5.534, 2.958, 16.465], [3.458, 9.637, 15.271], [7.01, 4.332, 23.487], [3.049, 6.076, 23.875], [4.167, 9.609, 20.315], [0.291, 4.33, 22.115], [9.675, 2.582, 22.394], [2.394, 7.807, 19.742], [3.013, 0.83, 21.916], [5.538, 4.33, 22.106], [3.05, 2.572, 23.88], [1.623, 8.211, 16.785], [9.677, 6.082, 22.39], [1.966, 2.536, 19.315], [0.606, 2.579, 23.931], [10.568, 4.14, 15.537], [9.487, 2.602, 20.318], [8.97, 8.497, 17.625], [6.867, 7.378, 18.688], [5.447, 2.802, 18.462], [0.298, 9.53, 17.869], [4.3, 5.968, 20.344], [7.423, 7.716, 16.611], [5.54, 7.828, 22.096], [4.421, 6.078, 22.401], [3.016, 7.818, 21.916], [8.297, 2.585, 23.859], [8.767, 7.918, 19.645], [9.086, 4.111, 17.839], [0.932, 10.521, 16.003], [1.758, 7.827, 23.501], [1.756, 4.327, 23.507], [8.266, 4.332, 21.902], [9.617, 2.102, 13.672], [5.616, 4.569, 15.355], [8.266, 0.836, 21.902], [7.007, 0.832, 23.485], [7.137, 9.813, 19.54], [3.083, 0.896, 19.792], [8.297, 9.582, 23.852], [2.836, 4.304, 19.826], [9.135, 6.0, 20.18], [8.529, 0.829, 19.717], [3.014, 4.319, 21.923], [0.607, 9.579, 23.928], [4.423, 9.578, 22.393], [6.027, 6.083, 16.56], [1.758, 0.828, 23.503], [4.613, 0.827, 18.367], [0.294, 7.832, 22.107], [8.336, 4.167, 19.734], [5.858, 9.582, 23.915], [8.298, 6.085, 23.854], [1.908, 9.958, 19.066], [8.268, 7.829, 21.9], [4.34, 2.644, 20.264], [7.222, 2.235, 19.106], [5.536, 0.832, 22.1], [5.443, 9.425, 18.644], [5.214, 6.101, 18.579], [1.288, 1.879, 14.88], [5.324, 0.497, 15.504], [6.144, 9.184, 16.761], [0.518, 2.512, 17.603], [4.84, 3.45, 13.517], [2.083, 3.399, 13.48], [9.112, 4.548, 16.168], [0.403, 7.94, 19.187], [4.045, 4.427, 18.195], [6.816, 7.874, 11.887], [8.04, 2.213, 14.104], [7.567, 0.921, 14.956], [7.009, 2.344, 12.616], [4.041, 7.81, 18.447], [10.52, 4.261, 13.053], [8.726, 6.046, 12.173], [6.39, 5.763, 13.682], [7.768, 7.911, 14.469], [7.451, 6.909, 13.18], [1.899, 9.175, 15.433]]}, "run_times": ["melt and quench of 2 cells with the learned potential PET-MAD, 64 runs (164 atoms): 2,254 to 5,257 s each on 4 vCPUs (AMD EPYC, Intel Xeon).", "r²SCAN relaxation, 126 runs (164 atoms): 85 to 1,202 s each on 16 vCPUs (AMD EPYC, Intel Xeon).", "HSE06 single point, 4 runs (164 atoms): 884 to 1,703 s each on 16 vCPUs (Intel Xeon)."]}